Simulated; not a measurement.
{"material": "amorphous Hf₆₀Ti₄₀ oxide", "family": "amorphous high-κ oxides", "design": {"base": "Hf", "second": "Ti", "second_percent": 40, "third": null, "third_percent": 0, "fourth": null, "fourth_percent": 0, "nitrogen": 0}, "nominal_atomic_percent": {"Hf": 20.0, "O": 66.67, "Ti": 13.33}, "method": "One cell of this glass, which learned potentials quenched from the melt and DFT then relaxed. One cell's values scatter about the glass's. Springs kept the hot anions from pairing. So fast a quench leaves more disorder than a real glass has, and the composition may really crystallise or unmix. VASP then calculated the cells in r²SCAN+rVV10 at one k-point, without spin. A learned potential proposes how the ions follow a strain or a field, and directions in which it slides are pinned. That can leave one cell's modulus a fifth too high. The moduli are Voigt's averages, an upper bound. Neighbours are counted within 1.32 times the cation's usual distance to its three nearest anions, and their means are over the cations. The mean bond length averages each kind of bond's median. The formation energy is from the elements' crystals and molecules, with no correction. The electrons' responses are plain r²SCAN's. The spectrum is of independent electrons on a finer mesh, with the empty bands raised by HSE06's shift. Tauc's line is fitted where α is 30,000 to 200,000 per cm, and no gap is given where it ends well below the cells' lowest transitions. The index is at 633 nm, from ε∞ in a finite field, with that spectrum's dispersion.", "check_against_measurements": {"summary": "Against measurements on dense films and bulk glasses of oxides and oxynitrides, this method's mean error, and its root-mean-square error in a change, were: density 1% low and 5% (45 cases); Young's modulus 18% low and 21% (29 cases); index 1% high and 3% (34 cases); dielectric constant κ 3% low and 37% (76 cases); Tauc gap 13% low and 23% (31 cases, and 1 with no value). Over amorphous materials of all sorts, they were 1% high and 2% for 50 bond lengths, and 1% high and 13% for 53 coordination numbers. No formation energy or thermal conductivity was compared.", "properties": {"density": {"bar": "met", "least_change_taken_as_resolved": "12%"}, "Young's modulus": {"bar": "missed, with an error in a change of 21% (23% among films), against a bar of 11% and 64% for predicting no change", "least_change_taken_as_resolved": "26%"}, "refractive index": {"bar": "missed, with an error in a change of 4.1% among films, against a bar of 3.5% and 19% for predicting no change", "least_change_taken_as_resolved": "7%"}, "dielectric constant κ": {"bar": "missed, with an error in a change of 37% (45% among films), against a bar of 15% and 90% for predicting no change", "least_change_taken_as_resolved": "57%"}, "Tauc gap": {"bar": "missed, with an error in a change of 23%, against a bar of 9% and 39% for predicting no change", "least_change_taken_as_resolved": "26%"}, "mean bond length": {"bar": "missed, with an error in a change of 2.7% among films, against a bar of 2% and 22% for predicting no change", "least_change_taken_as_resolved": "4%"}, "mean coordination number": {"bar": "missed, with an error in a change of 13% (15% among films), against a bar of 10% and 69% for predicting no change", "least_change_taken_as_resolved": "17%"}}}, "atoms_in_the_cell": {"Hf": 20, "O": 66, "Ti": 13}, "density_g_per_cm3": 7.377, "youngs_modulus_gpa": 131.817, "mean_coordination": 6.03, "mean_bond_length_angstrom": 2.031, "formation_energy_ev_per_atom": -3.544, "static_dielectric_constant": 19.749, "refractive_index": 2.201, "tauc_gap_ev": 4.358, "bulk_modulus_gpa": 98.494, "shear_modulus_gpa": 51.614, "electronic_dielectric_constant": 4.649, "hse06_gap_between_levels_at_gamma_ev": 4.113, "failures": [], "structure_from_the_learned_potential": {"cubic_cell_side_angstrom": 10.587, "positions_angstrom": {"Hf": [[3.128, 8.877, 3.607], [9.431, 8.206, 4.526], [0.653, 0.614, 8.174], [1.639, 4.04, 7.292], [6.272, 10.472, 10.16], [5.976, 3.486, 6.398], [3.164, 1.23, 6.338], [9.194, 5.864, 6.717], [6.284, 4.539, 2.54], [8.164, 1.894, 2.764], [1.59, 7.773, 6.973], [9.568, 8.277, 9.093], [3.622, 3.506, 3.901], [4.706, 6.072, 8.922], [2.607, 1.067, 1.25], [8.561, 2.779, 8.095], [6.533, 8.646, 7.039], [0.049, 3.642, 0.144], [8.264, 8.127, 1.434], [4.314, 6.413, 5.633]], "O": [[4.895, 7.608, 7.628], [5.349, 4.556, 4.595], [9.453, 4.758, 1.374], [8.923, 6.905, 10.527], [9.027, 4.342, 9.453], [2.932, 8.022, 5.502], [1.886, 7.409, 2.786], [0.062, 7.177, 5.79], [10.305, 4.132, 6.967], [4.783, 1.33, 10.45], [8.603, 6.342, 4.78], [4.953, 9.819, 2.964], [9.485, 1.136, 7.174], [4.942, 5.061, 7.143], [7.385, 6.211, 2.023], [0.5, 9.346, 3.952], [2.472, 7.86, 8.877], [10.012, 10.21, 9.581], [8.101, 3.891, 3.474], [9.847, 7.324, 2.613], [7.529, 0.562, 1.303], [3.085, 10.19, 7.569], [5.625, 9.714, 5.496], [2.888, 0.118, 4.531], [4.608, 2.243, 7.529], [1.315, 5.413, 0.993], [3.298, 6.191, 10.442], [7.78, 4.479, 6.712], [2.919, 5.456, 4.379], [1.119, 0.805, 6.07], [0.152, 6.705, 8.352], [9.641, 2.102, 1.278], [2.006, 2.785, 0.373], [4.603, 7.437, 3.666], [8.246, 7.506, 7.686], [6.271, 10.163, 8.225], [2.074, 0.121, 9.972], [2.023, 2.176, 7.935], [0.35, 9.21, 7.629], [6.417, 6.097, 9.778], [3.869, 1.784, 2.631], [7.336, 1.965, 6.432], [7.788, 9.097, 10.299], [9.74, 9.627, 1.519], [7.18, 0.669, 4.094], [1.315, 4.619, 9.284], [4.133, 4.089, 9.719], [2.278, 9.667, 1.838], [6.599, 3.379, 8.544], [7.683, 8.628, 3.327], [7.775, 1.354, 9.504], [8.39, 9.436, 5.835], [9.584, 1.253, 4.286], [2.546, 5.874, 7.072], [0.646, 7.929, 0.105], [2.526, 3.138, 5.567], [10.241, 2.111, 9.378], [6.916, 3.9, 0.776], [1.228, 1.314, 2.679], [0.116, 4.994, 3.911], [6.172, 2.46, 2.805], [4.372, 4.609, 1.976], [4.79, 2.017, 5.09], [6.233, 7.245, 5.469], [2.152, 3.883, 2.575], [4.67, 9.233, 10.296]], "Ti": [[9.142, 5.389, 3.1], [0.87, 0.55, 4.251], [7.869, 5.263, 0.012], [5.347, 0.963, 3.654], [6.017, 8.573, 4.131], [1.499, 6.45, 9.87], [9.065, 0.743, 0.105], [3.239, 9.509, 9.248], [8.427, 0.704, 5.675], [5.103, 2.659, 9.234], [2.994, 4.423, 0.724], [0.694, 8.637, 1.798], [1.597, 5.57, 3.099]]}}, "structure_relaxed_by_dft": {"cubic_cell_side_angstrom": 10.571, "positions_angstrom": {"Hf": [[3.128, 8.864, 3.6], [9.422, 8.2, 4.525], [0.664, 0.61, 8.154], [1.646, 4.025, 7.277], [6.263, 10.455, 10.161], [5.964, 3.489, 6.386], [3.169, 1.221, 6.322], [9.184, 5.865, 6.721], [6.277, 4.537, 2.559], [8.133, 1.891, 2.76], [1.593, 7.779, 6.958], [9.551, 8.274, 9.083], [3.619, 3.494, 3.886], [4.699, 6.059, 8.912], [2.641, 1.056, 1.215], [8.558, 2.789, 8.067], [6.515, 8.645, 7.028], [0.048, 3.626, 0.151], [8.251, 8.108, 1.439], [4.303, 6.4, 5.618]], "O": [[4.88, 7.611, 7.633], [5.345, 4.562, 4.592], [9.455, 4.761, 1.382], [8.903, 6.895, 10.515], [9.016, 4.328, 9.45], [2.929, 8.007, 5.479], [1.884, 7.402, 2.773], [0.066, 7.172, 5.787], [10.29, 4.115, 6.981], [4.756, 1.321, 10.45], [8.591, 6.336, 4.781], [4.955, 9.794, 2.938], [9.472, 1.129, 7.158], [4.927, 5.055, 7.133], [7.38, 6.201, 2.036], [0.503, 9.344, 3.948], [2.457, 7.841, 8.868], [10.007, 10.206, 9.569], [8.104, 3.878, 3.476], [9.832, 7.323, 2.613], [7.496, 0.561, 1.3], [3.024, 10.14, 7.522], [5.582, 9.709, 5.482], [2.916, 0.127, 4.518], [4.602, 2.235, 7.517], [1.308, 5.402, 0.981], [3.288, 6.175, 10.422], [7.769, 4.48, 6.716], [2.923, 5.442, 4.363], [1.119, 0.819, 6.05], [0.142, 6.693, 8.339], [9.611, 2.101, 1.279], [2.005, 2.771, 0.372], [4.598, 7.419, 3.653], [8.225, 7.508, 7.677], [6.23, 10.164, 8.22], [2.09, 0.096, 9.937], [2.032, 2.167, 7.926], [0.326, 9.194, 7.614], [6.404, 6.075, 9.786], [3.871, 1.774, 2.621], [7.328, 1.974, 6.416], [7.798, 9.102, 10.275], [9.717, 9.612, 1.517], [7.158, 0.654, 4.084], [1.314, 4.602, 9.267], [4.129, 4.077, 9.695], [2.272, 9.655, 1.831], [6.591, 3.382, 8.53], [7.683, 8.611, 3.331], [7.752, 1.354, 9.48], [8.354, 9.419, 5.826], [9.562, 1.249, 4.268], [2.542, 5.873, 7.058], [0.636, 7.918, 0.096], [2.523, 3.13, 5.553], [10.23, 2.102, 9.361], [6.939, 3.872, 0.811], [1.256, 1.318, 2.661], [0.127, 5.0, 3.921], [6.151, 2.473, 2.846], [4.37, 4.594, 1.965], [4.784, 2.035, 5.088], [6.222, 7.249, 5.47], [2.141, 3.879, 2.562], [4.676, 9.195, 10.295]], "Ti": [[9.132, 5.379, 3.112], [0.861, 0.573, 4.227], [7.866, 5.248, 0.029], [5.321, 0.944, 3.667], [6.011, 8.564, 4.122], [1.479, 6.435, 9.845], [9.046, 0.744, 0.092], [3.259, 9.472, 9.215], [8.41, 0.708, 5.668], [5.103, 2.648, 9.217], [2.991, 4.414, 0.719], [0.691, 8.631, 1.788], [1.601, 5.566, 3.091]]}}, "run_times": ["melt and quench on the learned potential PET-MAD-S 1.6, 6 runs (99 to 102 atoms): 3,367 to 4,366 s each on 4 vCPUs (Intel Xeon).", "r²SCAN+rVV10 relaxation in VASP, 6 runs (99 to 102 atoms): 346 to 2,647 s each on 16 vCPUs (AMD EPYC, Intel Xeon).", "r²SCAN response to a field in VASP, 4 runs (99 to 102 atoms): 944 to 1,844 s each on 16 vCPUs (AMD EPYC, Intel Xeon).", "r²SCAN+rVV10 force constants in VASP, 4 runs (99 to 102 atoms): 697 to 1,982 s each on 16 vCPUs (AMD EPYC, Intel Xeon).", "r²SCAN+rVV10 elastic constants in VASP, 6 runs (99 to 102 atoms): 1,072 to 3,913 s each on 16 vCPUs (AMD EPYC, Intel Xeon).", "HSE06 levels in VASP, 4 runs (99 to 102 atoms): 209 to 369 s each on 16 vCPUs (AMD EPYC, Intel Xeon).", "r²SCAN optical spectrum in VASP, 4 runs (99 to 102 atoms): 543 to 974 s each on 16 vCPUs (AMD EPYC, Intel Xeon)."]}